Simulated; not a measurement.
{"formula": "Zr2NiPt", "space_group": "P2_1/m", "property": "orbital make-up of the electronic states", "method": {"name": "r²SCAN, with Löwdin's projections of the states", "program": "our DFT code", "known_error": "In our tests on 61 crystals, our DFT code and VASP agreed within 0.05 eV on a centre and 1 point on a share nine times in ten, but another choice of orbitals often changes a share by 10 to 60% of itself, and typically moves a centre by 0.1 eV, or by 0.3 for an early metal's d and 0.7 for a metal's p."}, "notes": ["Our DFT code projects the states on free atoms' orbitals, made orthogonal by Löwdin's method, and our own script averages over energy, so counts and shares are approximate.", "A shell's centre is the mean energy of the middle 80% of its filled states, over all its element's atoms, and its marks are the means around their 10% and 90% points. Its count includes its share of the bonds, so a formally empty shell has one too.", "Energies are from the Fermi level, and states are counted down to −12 eV, or −17 for Zr 4d. A shell may have gaps between its marks, so its centre is a mean and needn't be a level. Weight in a distant band can pull a mark far out, and the centre too.", "Densities of states are of both spins, and are converged to about 5%, except beside narrow peaks and in dips. Those at the Fermi level are averaged over about 0.1 eV, so beside a steep edge they take in its tail.", "The rest of the states lies in shells that aren't named, such as most elements' outer s, or in no orbital, as between the atoms. Most metals' empty p shells aren't projected on, so their neighbours' counts and shares take in part of that weight.", "These states are calculated without spin–orbit coupling, which would split Pt 5d."], "structure": {"cell": {"a": 5.394, "b": 4.161, "c": 6.737, "beta": 108.49}, "sites": [["Zr", "2e", 0.214, 0.25, 0.433], ["Zr", "2e", 0.223, 0.25, 0.9261], ["Ni", "2e", 0.6797, 0.25, 0.2977], ["Pt", "2e", 0.6712, 0.25, 0.7907]], "relaxed_in": "r²SCAN", "starting_structure": "a calculated one from the Alexandria database"}, "values": {"filled_shells": {"Zr 4d": {"electrons_per_atom": 3.0, "centre_eV": -2.5, "lower_mark_eV": -5.1, "upper_mark_eV": -0.4}, "Ni 3d": {"electrons_per_atom": 8.8, "centre_eV": -2.16, "lower_mark_eV": -3.3, "upper_mark_eV": -1.5}, "Pt 5d": {"electrons_per_atom": 8.8, "centre_eV": -4.39, "lower_mark_eV": -5.1, "upper_mark_eV": -2.6}}, "states_at_the_fermi_level_per_eV_per_atom": 0.45, "mean_states_per_eV_per_atom_in_ranges_from_the_fermi_level": {"−1.5 to 0 eV": 0.67, "−0.3 to 0 eV": 0.54, "0 to 0.3 eV": 0.56, "0 to 1.5 eV": 0.89}, "shares_at_the_fermi_level_percent": {"Zr 4d": 60, "Ni 3d": 12, "Pt 5d": 5, "the rest": 23}, "states_at_the_fermi_level_per_eV_per_atom_of_its_element": {"Zr 4d": 0.54, "Ni 3d": 0.22, "Pt 5d": 0.093}}, "ground_state": {"method": "r²SCAN", "program": "our DFT code", "energy_above_hull_meV_per_atom": 2, "magnetic_order": "none"}, "notes_on_the_results": {"notes": ["Within 1.5 eV of the Fermi level the density of states, per eV and atom and averaged over about 0.1 eV, is highest (1.30) at +0.80 eV. Within 1.5 eV of the Fermi level it is lowest (0.45) at the Fermi level."]}, "run_times": {"this_property": ["Our DFT code, r²SCAN single point with density of states (8 atoms, 378 k-points, 2,288-point k-mesh for the density of states): 42 s on 16 vCPUs (AMD EPYC)."]}}